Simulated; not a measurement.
{"formula": "MgMn2F6", "space_group": "R-3", "property": "band gap", "method": {"name": "HSE06, without phonons or spin–orbit coupling", "program": "dft"}, "notes": ["The least direct gap is taken within one spin.", "HSE06's band edges were sought on its k-mesh, at points where the ground state's bands lie at or near their edges, and where its own levels pointed to a narrower gap. So a place that symmetry doesn't fix is usually taken from those bands, and is only rough.", "Excitations within a partly filled d shell can absorb light far below this gap.", "Coordinates of k are in the reciprocal axes of the conventional cell.", "The remaining notes are on the crystal's structure and ground state.", "r²SCAN+U can choose the wrong magnetic order, or give one to a crystal that really has none."], "caution": "The crystal's structure or ground state is in some doubt; see the notes after the results.", "values": {"band_gap_eV": 5.03, "gap_type": "indirect", "valence_top_at": "near k = (0.32, 0.31, 0.39)", "conduction_bottom_at": "Γ", "least_direct_gap_eV": 5.1, "least_direct_gap_at": "Γ", "sizes_of_the_largest_moments_within_atomic_spheres_μB": {"Mn": 4.21}}, "structure": {"cell": {"a": 5.583, "c": 15.04}, "sites": [["Mg", "3a", 0, 0, 0], ["Mn", "6c", 0, 0, 0.1958], ["F", "18f", 0.0416, 0.4226, 0.5813]], "relaxed_in": "r²SCAN+U (U = 1.7 eV on Mn)", "starting_structure": "a calculated one from the Alexandria database"}, "ground_state": {"method": "r²SCAN+U", "program": "dft", "energy_above_hull_meV_per_atom": 99, "band_gap_eV": 3.83, "magnetic_order": "ferromagnetic", "kind_of_order_is_decided_in_this_method": false}, "notes_on_the_results": {"notes": ["Both edges belong to the majority spin.", "The remaining notes are on the crystal's structure and ground state.", "Another structure of this formula, one built by analogy with a form of ZnMn₂F₆, in space group P4_2/mnm, lies 93 meV per atom below the crystal.", "The magnetic order is undecided, since the lowest states are too close to rank with confidence.", "The gap depends on the order: in r²SCAN+U and on the same k-points, another state, with opposed spins and no net moment, has a gap that is 0.31 eV wider."], "on_the_method": {"known_error": "We have no test on such salts of divalent manganese, and in our tests on ten ionic halides without moments, to which it gave 4 to 6 eV, HSE06 was 1.1 to 2.6 eV narrower than the measured band gap."}}, "run_times": {"this_property": ["HSE06 single point with band energies (9 atoms, 50 k-points, bands at 3 k-points, spin-polarised): 18 s on 16 vCPUs (AMD EPYC)."]}}